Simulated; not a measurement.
{"formula": "Cs6Br3ClF2", "space_group": "C2/m", "property": "refractive index and optical absorption", "method": {"name": "r²SCAN+rVV10 by independent particles, moved to HSE06's gap, without excitons, local fields, phonons or spin–orbit coupling", "program": "dft", "known_error": "In our tests on 54 crystals with direct gaps over 1.2 eV, it missed the refractive index measured below the gap by 3% on average, while Abbe numbers were about a quarter too high, and absorption near the edge was often only half the measured."}, "notes": ["The onsets rest on HSE06's gap, which is too narrow in such halides, and leave out excitons, which lower a real edge and so take back part of that error. In our tests on five, that gap lay from 1.5 eV under the measured edge of absorption to 0.3 above it.", "The remaining notes are on the crystal's structure and ground state.", "The gap of a halide in r²SCAN+rVV10 is typically 25 to 35% too narrow, by our tests."], "caution": "Some of these results are doubtful; see the notes after them.", "structure": {"cell": {"a": 8.167, "b": 14.095, "c": 8.357, "beta": 109.08}, "sites": [["Cs", "4i", 0.2075, 0, 0.7041], ["Cs", "8j", 0.2507, 0.3192, 0.7127], ["Br", "2a", 0, 0, 0], ["Br", "4g", 0, 0.3454, 0], ["Cl", "2d", 0, 0.5, 0.5], ["F", "4h", 0, 0.1694, 0.5]], "relaxed_in": "r²SCAN+rVV10", "starting_structure": "a calculated one from the Alexandria database"}, "values": {"refractive_index_at_long_wavelengths": 1.62, "electronic_permittivity": 2.62, "refractive_index_at_589_nm": 1.64, "refractive_index_at_589_nm_by_polarisation": {"along a": 1.63, "along b": 1.63, "perpendicular to the ab plane": 1.65}, "birefringence_at_long_wavelengths": 0.014, "birefringence_at_589_nm": 0.015, "abbe_number": 43, "onset_of_direct_absorption_at_1_per_μm_eV": 5.67, "onset_above_band_gap_eV": 0.07, "onset_of_direct_absorption_at_10_per_μm_eV": 6.3, "direct_absorption_at_589_nm_per_μm": 0, "efficiency_of_an_ideal_solar_cell_0.5_μm_thick_by_direct_absorption_percent": 0.0}, "ground_state": {"method": "r²SCAN+rVV10", "program": "dft", "energy_above_hull_meV_per_atom": 67, "magnetic_order": "none"}, "notes_on_the_results": {"notes": ["Every transition is moved up by 0.70 eV, which makes the least direct gap 5.60 eV, as in HSE06. That is also its band gap.", "The transition across r²SCAN+rVV10's least direct gap, at Γ, is allowed: its Kane energy 2|p|²/m is 2.55 eV, as a mean over polarisations. That is summed over the 2 transitions within about 0.03 eV of the lowest.", "Some polarisation reaches 1 per μm at 5.63 eV, and at 5.92 eV all of them do, a spread of 0.29 eV. The first polarisation lies along b and the last perpendicular to the ab plane, 90° apart.", "Up to 13 eV, the mean ε₂, smoothed by 0.1 eV, has peaks of 2.6 at 8.2 eV and 3.2 at 9.6 eV.", "Spin–orbit coupling, which is left out, narrows the least direct gap by 0.15 eV, and may move the onsets by as much."]}, "run_times": {"this_property": ["HSE06 single point with band energies (12 atoms, 18 k-points, bands at 5 k-points): 20 s on 16 vCPUs (Intel Xeon).", "r²SCAN+rVV10 single point with independent-particle optics (12 atoms, 36 k-points, 125 bands, k·p interpolation between the k-points): 85 s on 4 vCPUs (Intel Xeon).", "r²SCAN+rVV10 single point with independent-particle optics (12 atoms, 36 k-points, 1 k-point for the optics, 41 empty bands): 51 s on 4 vCPUs (Intel Xeon).", "Together these used 14 vCPU-minutes."]}}